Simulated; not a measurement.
{"formula": "Na2Mn3Cl8", "space_group": "R-3m", "property": "altermagnetism and spin splitting", "method": {"name": "r²SCAN+U (U = 1.7 eV on Mn)", "program": "dft", "known_error": "Its classing of a given order agreed with a second analysis for all 137 antiferromagnets in our tests, so it is as sure as the calculated order and structure."}, "notes": ["These values belong to the calculated collinear order, which may well not be the real one, and another order would have others.", "The remaining notes are on the crystal's structure and ground state.", "In our tests on five chlorides and bromides, the gap in r²SCAN with a U was up to 1.5 eV too narrow.", "r²SCAN+U can choose the wrong magnetic order, or give one to a crystal that really has none."], "caution": "The crystal's structure or ground state is in some doubt; see the notes after the results.", "values": {"is_altermagnet": false, "largest_spin_moment_within_a_sphere_μB": 4.51}, "structure": {"cell": {"a": 7.46, "c": 19.616}, "sites": [["Na", "6c", 0, 0, 0.3418], ["Mn", "9d", 0.5, 0, 0.5], ["Cl", "6c", 0, 0, 0.0952], ["Cl", "18h", 0.1585, 0.8415, 0.2399]], "relaxed_in": "r²SCAN+U (U = 1.7 eV on Mn)", "starting_structure": "a measured one from the Crystallography Open Database"}, "ground_state": {"method": "r²SCAN+U", "program": "dft", "energy_above_hull_meV_per_atom": 1, "magnetic_order": "antiferromagnetic", "kind_of_order_is_decided_in_this_method": false}, "notes_on_the_results": {"notes": ["In the calculated order, spins are parallel out to 6.46 Å, and opposed in all of the Mn–Mn pairs at 6.88 Å and in none at 7.46 Å. The real crystal's pattern can be another.", "It isn't an altermagnet, since a translation takes one spin's atoms to the other's, which makes the two spins' bands the same at every k-point. None of the orders that were searched is one.", "The remaining notes are on the crystal's structure and ground state.", "The magnetic order is undecided, since the lowest states are too close to rank with confidence.", "The gap depends on the order: in r²SCAN+U and on the same k-points, another state, with a net moment of 15.0 μB per formula unit, has a gap that is 0.06 eV narrower."]}}